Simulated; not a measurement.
{"fragment": "cyclo[C(C(C)(CH2))CH(O)CC(C)CHCH]", "formula": "C10H5O", "face": "Ru(0001)", "about": "Part of a network of reactions for the thermal atomic layer deposition of Ru on itself. The slab was cut from the crystal at rev-vdW-DF2's lattice (a = 2.711, c = 4.276 Å), and is 6.4 Å thick, with its lowest 50% of atoms held. In rev-vdW-DF2's tests of this slab with Cl, CO and an adatom, a finer k-mesh than the energies' moved an energy of adsorption by up to 0.01 eV (0.5%), a wider cell (where the site was the same) by 0.01 eV (0.6%), and more held layers by 0.07 eV (3.3%), where the percentages are of those energies' mean size.", "method": "Plane-wave PAW DFT. rev-vdW-DF2 made the structures and vibrations, from starts that learned potentials proposed, and r²SCAN+rVV10, optB88-vdW and RPBE are single points on those structures. optB88-vdW is close kin to rev-vdW-DF2, so their agreement shows little, and RPBE has no dispersion, so it binds large fragments too weakly. A star marks what is adsorbed. Each fragment is alone in its cell on a clean face, where a film that grows is crowded and rough. Energies are electronic, with no zero-point energy unless they say so. The slab is Ru100, with its lowest 50 atoms held, in a cell of 1.59 nm² by 25 Å, with a dipole correction. Its k-mesh is 2×2 shifted for structures and 3×3 shifted for energies, which are extrapolated from a Gaussian smearing of 0.2 eV. Each energy had a search for lower electronic states. rev-vdW-DF2's also tested for a magnet, and the other methods have spin only where it found one. Free molecules and solids were relaxed in rev-vdW-DF2 too, in cells and meshes of their own, and each method has one cutoff for them and the slab. Atoms count as bonded within 1.22 times the sum of their covalent radii plus 0.1 Å, and hollows of different stacking aren't told apart. Wavenumbers are with the slab held still, so by the reduced mass the stretch of a bond to one of its atoms is too low, by up to about half where that atom is much the lighter.", "search": "The learned potential PET-MAD relaxed 112 starts, which were made by docking it at random sites. It then tried 96 changes to the lowest. Another learned potential relaxed 144 more starts. DFT relaxed 4 of the proposed structures.", "known_errors": ["Against 9 binding energies of H, O and small molecules on Ru, Rh and Ir, derived from measurements, the mean absolute error was 0.33 eV (29% of the mean size) in rev-vdW-DF2, 0.49 (43%) in r²SCAN+rVV10, 0.33 (29%) in optB88-vdW and 0.29 (25%) in RPBE. In rev-vdW-DF2, all of them were too strong. RPBE's error is mostly that of NH₃ and two alkanes, which it binds too weakly or not at all. In rev-vdW-DF2, 7 differences between them of over 0.2 eV (0.61 on average) were 25% off, and 100% had the right sign. So rev-vdW-DF2 missed our pass mark (0.2 eV and 25%, with differences under 50% off and 85% right in sign). Trends between faces are barely tested. No measured case had a halogen, a precursor or a large ligand, or was on Mo or a compound.", "A random 75 early fragments were searched again, about three times as hard and from another seed. In rev-vdW-DF2 that found a state over 0.1 eV lower (3% of a mean formation energy) in 6 of them, by at most 0.8 eV. The larger ones among them had had about 50 to 65 starts on PET-MAD, where later ones have 112."], "first_starts_that_became_something_else_on_PET-MAD": {"cyclo[C(C(C)(CH2))C(O)CC(C)CHCH]* + H*": 13, "[C][C]([CH2])[C]1[CH][CH][C]([C])[C]2[O][CH]12*": 4, "[C][C]1[C][CH]([O])[C]([C]2[C][CH2]2)[CH][CH]1*": 3, "cyclo[C(C(C)(CH2))C(CHO)C(C)CHCH]*": 3, "others": 34}, "formation_energy_eV": {"reaction": "10 CH4(g) + H2O(g) → cyclo[C(C(C)(CH2))CH(O)CC(C)CHCH]* + 18.5 H2(g)", "rev-vdW-DF2": 11.16, "r²SCAN+rVV10": 12.44, "optB88-vdW": 11.38, "RPBE": 15.33, "range": "4.17 eV, 33% of their mean size (1.28 eV without RPBE)", "signs": "agree"}, "in_rev-vdW-DF2": {"bonded": "C to 3 Ru (×2); C to 1 Ru (×4); C to 2 Ru; O to 1 Ru", "bonds_to_the_slab_Å": {"C1–Ru(s)": [1.94, 1.97, 2.23], "C2–Ru(s)": [2.18], "C3–Ru(s)": [2.14, 2.32], "O6–Ru(s)": [1.98], "C7–Ru(s)": [2.22], "C8–Ru(s)": [2.21], "C9–Ru(s)": [1.99, 2.04, 2.11], "C10–Ru(s)": [2.21]}, "own_bonds_Å": {"C1–C2": 1.43, "C2–C3": 1.44, "C3–C4": 1.54, "C4–O6": 1.4, "C4–C7": 1.57, "C7–C8": 1.45, "C8–C9": 1.47, "C8–C10": 1.47, "C7–C13": 1.47, "C2–C15": 1.48, "C13–C15": 1.38}, "bader_charge_e": -1.95, "bader_charges_e": {"C1": -0.48, "C2": -0.07, "C3": -0.28, "C4": 0.57, "O6": -0.97, "C7": -0.11, "C8": -0.04, "C9": -0.53, "C10": -0.16, "C13": -0.07, "C15": -0.08}, "work_function_eV": {"clean": 5.29, "with_it": 4.89}, "d_band_centre_of_the_bonded_atoms_when_clean_eV": -1.46, "largest_move_of_a_slab_atom_Å": 0.23, "wavenumbers_cm-1": "127 157 185 241 286 339 354 368 388 409 433 451 480 492 503 547 586 593 611 632 644 665 727 737 797 845 882 929 956 988 1016 1043 1073 1151 1171 1210 1232 1252 1281 1309 1360 1381 1466 2825 2975 3060 3082 3102", "poses_and_their_eV_above_it_on_the_structures_mesh": [["C to 3 Ru (×2); C to 1 Ru (×4); C to 2 Ru; O to 1 Ru", 0.0], ["C to 3 Ru (×2); C to 1 Ru (×6); O to 1 Ru", 0.05], ["C to 3 Ru (×2); C to 1 Ru (×3); C to 2 Ru; O to 1 Ru", 0.3]], "structure_Å": "C1 0.00 0.00 1.18; C2 0.95 -0.67 2.00; C3 2.33 -0.29 1.81; C4 3.33 -1.26 2.48; H5 3.35 -1.10 3.58; O6 4.61 -1.03 1.96; C7 2.85 -2.73 2.20; C8 3.74 -3.86 2.02; C9 3.12 -4.95 1.26; C10 5.20 -3.82 2.16; H11 5.62 -4.78 2.48; H12 5.60 -2.97 2.73; C13 1.44 -3.03 2.47; H14 1.18 -4.03 2.84; C15 0.52 -2.01 2.47; H16 -0.49 -2.13 2.86; Ru(s) -1.25 -1.01 0.03; Ru(s) 0.23 1.54 0.02; Ru(s) 1.57 -0.97 -0.07; Ru(s) 2.95 1.26 0.20; Ru(s) 4.42 -0.97 -0.01; Ru(s) 2.98 -3.24 0.04; Ru(s) 1.60 -5.69 0.13; Ru(s) 4.43 -5.77 0.01; Ru(s) 5.71 -3.37 0.06"}, "run_times": ["a search for a fragment's poses with the learned potential PET-MAD (116 atoms): 1,010 s on 16 vCPUs (AMD EPYC).", "relaxations with a learned potential, and not DFT (116 atoms): 76 s on one shared H100.", "rev-vdW-DF2 relaxation of a slab, 5 runs (100 to 116 atoms): 82 to 403 s each on 16 vCPUs (AMD EPYC).", "rev-vdW-DF2 single point on a slab, with a search for lower electronic states, 4 runs (100 to 116 atoms): 47 to 1,437 s each on 16 vCPUs (AMD EPYC).", "r²SCAN+rVV10 single point on a slab, with a search for lower electronic states, 2 runs (100 to 116 atoms): 266 to 592 s each on 16 vCPUs (AMD EPYC).", "optB88-vdW single point on a slab, with a search for lower electronic states, 2 runs (100 to 116 atoms): 78 to 178 s each on 16 vCPUs (AMD EPYC).", "RPBE single point on a slab, with a search for lower electronic states, 2 runs (100 to 116 atoms): 54 to 128 s each on 16 vCPUs (AMD EPYC).", "rev-vdW-DF2 force constants of an adsorbate by finite differences in the DFT code, 3 runs (116 atoms): 1,319 to 1,926 s each on 16 vCPUs (AMD EPYC)."]}